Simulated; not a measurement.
{"formula": "Cs2RbAuF6", "space_group": "Fm-3m", "property": "relaxed structure and formation energy", "method": {"name": "r²SCAN", "program": "dft", "known_error": "On oxides and halides in our tests, it missed measured formation enthalpies by 0.07 eV per atom and volumes by 1% on average. Its competing phases and elements may have used any of our builds. Put on one zero, their energies agreed within 0.13 meV per atom in nine of ten, but about one magnetic run in fifty ended in another state."}, "notes": ["A learned potential took the relaxation's first steps, and DFT finished it. No distortion of lower symmetry was looked for, except any that an order of spins or orbitals brings, so the crystal may be unstable against one.", "The values with spin–orbit coupling rest on a further run, with no atom moved and the spins started along c. All the others leave it out.", "The hull is built from a list of measured and predicted phases of these elements, in the same method. Most of those were relaxed by a learned potential and then loosely by DFT, which in a few left the potential's cell as it was.", "In our tests the cohesive energies of 22 transition metals missed by 0.4 eV per atom on average, and a compound carries its elements' errors in proportion.", "The formation energy is relative to bcc Cs, bcc Rb, fcc Au and F₂ molecules.", "Our list of phases has no other structure of this formula, so none was compared.", "The relaxed crystal is itself among the listed phases, one from the Materials Project.", "Its gap is called direct or indirect in the zone of the magnetic cell, which is twice as large as the crystal's primitive cell and folds its bands.", "r²SCAN can choose the wrong magnetic order, or give one to a crystal that really has none."], "caution": "Some of these results are doubtful; see the notes after them.", "values": {"formation_energy_eV_per_atom": -2.283, "energy_above_hull_meV_per_atom": 42, "cohesive_energy_eV_per_atom": 3.36, "band_gap_eV": 1.66, "gap_is_direct": true, "least_direct_gap_eV": 1.66, "density_g_per_cm3": 5.16, "volume_Å3_per_atom": 21.3, "magnetic_order": "antiferromagnetic", "kind_of_order_is_decided_in_this_method": true, "net_moment_μB_per_formula_unit": 0.0, "formation_energy_with_spin_orbit_eV_per_atom": -2.292, "band_gap_with_spin_orbit_eV": 1.57, "dimensions_of_bonding": 3, "is_polar": false, "nearest_neighbours_Å": {"Au–F": 2.11, "Rb–F": 2.63, "Cs–F": 3.36}, "neighbours": {"Cs": "12 F at 3.36 Å [CsF₁₂ cuboctahedron]", "Rb": "6 F at 2.63 Å [RbF₆ octahedron]", "Au": "6 F at 2.11 Å [AuF₆ octahedron]", "F": "1 Au at 2.11 Å, 1 Rb at 2.63 Å and 4 Cs at 3.36 Å"}, "lowest_mixture_of_other_formulas": [{"formula": "CsAuF4", "space_group": "Immm", "share_of_atoms": 0.6, "formation_energy_eV_per_atom": -1.966, "structure_is_from": "the Materials Project"}, {"formula": "CsF", "space_group": "Fm-3m", "share_of_atoms": 0.2, "formation_energy_eV_per_atom": -2.856, "structure_is_from": "the Materials Project"}, {"formula": "RbF", "space_group": "Fm-3m", "share_of_atoms": 0.2, "formation_energy_eV_per_atom": -2.87, "structure_is_from": "the Materials Project"}], "energy_above_that_mixture_meV_per_atom": 42}, "structure": {"cell": {"a": 9.48}, "sites": [["Cs", "8c", 0.25, 0.25, 0.25], ["Rb", "4a", 0, 0, 0], ["Au", "4b", 0.5, 0.5, 0.5], ["F", "24e", 0.2769, 0, 0]], "relaxed_in": "r²SCAN", "before_relaxation": {"source": "a calculated one from the Materials Project", "space_group": "Fm-3m", "cell": {"a": 9.664}, "sites": [["Cs", "8c", 0.25, 0.25, 0.25], ["Rb", "4a", 0, 0, 0], ["Au", "4b", 0.5, 0.5, 0.5], ["F", "24e", 0.2769, 0, 0]]}}, "notes_on_the_results": {"notes": ["Without a U, the gap in r²SCAN of a compound with moments on an open d shell can be several times too narrow."]}, "run_times": {"relaxation_and_ground_state": ["The learned potential PET-MAD, first guess at the structure, which DFT may not use (10 atoms): 14 s on 4 vCPUs (AMD EPYC).", "r²SCAN single point, 7 runs: from 7 s (10 atoms, 3×3×3 k-mesh, light settings) to 27 s (20 atoms, 32 k-points, spin-polarised, light settings) on 4 vCPUs (Intel Xeon), summing to 2.0 min.", "r²SCAN single point (20 atoms, 108 k-points, spin-polarised): 12 s on 16 vCPUs (Intel Xeon).", "r²SCAN relaxation (10 atoms, 4×4×4 k-mesh, spin-polarised, 3 steps): 24 s on 4 vCPUs (Intel Xeon).", "r²SCAN single point with band energies, 2 runs (20 atoms, 108 k-points, spin-polarised): 18 s (bands at 18 k-points) and 24 s (bands at 27 k-points) on 16 vCPUs (Intel Xeon).", "r²SCAN single point with band energies (20 atoms, 25 k-points, bands at 7 k-points, spin-polarised): 25 s on 4 vCPUs (Intel Xeon).", "r²SCAN+SOC single point with band energies (20 atoms, 25 k-points, bands at 7 k-points): 35 s on 16 vCPUs (Intel Xeon).", "Together these used 36 vCPU-minutes."]}}